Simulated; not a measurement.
{"subject": "Diffusion of one Ir adatom on two layers of pseudomorphic Ir on Ru(0001)", "series": ["Adatoms on two layers of pseudomorphic Ir on Ru(0001), in which the adatom changes", "Ir adatoms on Ru(0001), with a pseudomorphic cap beneath them, in which the cap changes"], "substrate": "The cell has Ir₃₂Ru₄₈ and one adatom, in 10.79 × 10.79 Å at 60°, and is 24.0 Å high. It was cut from the hcp crystal (a = 2.697 Å in r²SCAN+rVV10, and r²SCAN+rVV10's c/a of 1.577), with close-packed rows along x, and its lowest 32 atoms are held. The added element's arrangement is a chosen model, begun on the sites that continue the metal's own stacking, and wasn't compared with others, such as mixed, clustered or misfitted ones. The clean slab was relaxed in each semilocal method, also from one random shake, which found nothing lower by over 0.02 eV. No other reconstruction was tried, whatever the real face does.", "method": {"r²SCAN+rVV10": "Plane-wave PAW in the DFT code, with a cutoff of 570 eV (the middle of a smooth one), 3 × 3 k-points centred on Γ, Gaussian smearing of 0.15 eV extrapolated to zero, and a dipole correction. Spin is collinear, with a free moment. Each site and saddle is converged to 0.03 eV/Å on DFT's own forces, and each saddle's DFT curvature along its path is negative or nearly zero, unless a doubt says otherwise. Forces had an SCF tolerance of 1e-6 eV an atom, which is looser than the default. Each energy had the default, and the program's search for lower electronic states.", "PBEsol": "Converged in the same way at its own lattice constant (-0.2%), with a cutoff of 420 eV. Its points began at r²SCAN+rVV10's, and it had no search of its own for other sites or paths.", "RPBE": "Converged in the same way at its own lattice constant (+1.4%), with a cutoff of 420 eV. Its points began at r²SCAN+rVV10's, and it had no search of its own for other sites or paths.", "search": "The learned potential PET-MAD-S v1.6.0 and then PET-OMAD-S v1.0.0, corrected to this case's 13 r²SCAN+rVV10 points, proposed the structures. From 6 unlike places it found 2 sites and traced 2 paths between sites, and 4 exchanges with one surface atom, of which DFT followed the lowest if it came within about 0.6 eV of the hops. Every energy here is DFT's, but which sites a saddle joins, and the stability of each point in other directions, rest on that corrected potential. An exchange that DFT didn't follow can still end far below the adatom's lowest site.", "left_out": "The energies have no zero-point or thermal part, and no spin–orbit coupling. The cell is neutral, and the surface has no defects but those named."}, "known_errors": ["No measurement on a strained, capped, alloyed or partly covered metal was compared. Against 87 measured barriers on flat faces, mostly of metals, r²SCAN+rVV10's median error is 26% (0.08 eV), more often too high than too low, which misses our mark of 20%. Between cases that share an adatom or a substrate and differ by over 0.1 eV, it has the right order in 169 of 186 pairs, with a mean error of 47% of the mean difference. The measurements have errors too, and those of different laboratories sometimes differ severalfold. On the 67 that all three have, the median errors are 25% in r²SCAN+rVV10, 26% in PBEsol and 19% in RPBE.", "Against 26 measured adsorption energies of metal atoms, nearly all on metals, r²SCAN+rVV10's median error is 26% (0.53 eV; always guessing the measured median gives 15%), and it binds too strongly in 21. That misses our mark of 10%.", "A harder search from other starts, begun on another potential, was made for 24 random cases of this sort. It changed none of 31 barriers by over 0.03 eV, and 2 more had a value in only one of the searches. Rearranged structures are only met by chance, and it met one over 0.1 eV below the usual search's lowest in 1 of those cases. In one its lowest site was 1.6 eV (20%) higher.", "In 15 random cases on flat metals, two more layers with a finer k-mesh and more vacuum changed barriers by a mean of 0.01 eV (2% of their mean size) and at most 0.03 eV, and adsorption energies by a mean of 0.04 eV (1% or less of their mean size) and at most 0.14 eV. In 1 case the larger cell gave no barrier. In one more the two cells' lowest sites were unlike structures, 2.8 eV apart.", "In 11 random cases on flat metals, a wider cell changed barriers by a mean of 0.01 eV (3% of their mean size) and at most 0.07 eV, and adsorption energies by a mean of 0.04 eV (1% of their mean size) and at most 0.11 eV. In one more the two cells' lowest sites were unlike structures, 1.1 eV apart."], "meanings": "An adsorption energy is from the clean slab and the free atom, and is negative where the atom binds. A barrier for hopping is the highest saddle on the lowest route that was found from the adatom's lowest site to a copy of it, less that site's energy. A structure counts as rearranged, and not as a site, if an atom of the slab has left its place, or if the adatom lies over 2 Å below where it would touch the slab from above (by covalent radii).", "doubts": ["Some of these results are doubtful; see the notes after them."], "energies_eV": {"barrier for hopping, in the easiest direction": {"r²SCAN+rVV10": 0.409, "PBEsol": 0.457, "RPBE": 0.439}, "adsorption energy": {"r²SCAN+rVV10": -5.713, "PBEsol": -6.376, "RPBE": -5.03}}, "agreement_between_methods": ["The barrier for hopping spans 0.048 eV among these 3 methods, or 11% of their mean size.", "The adsorption energy spans 1.346 eV among these 3 methods, or 24% of their mean size.", "They agree on the sign of each energy that more than one of them gives."], "rates_per_second": {"about": "At 25, 100, 250 and 400 °C, for crossing one copy of that saddle from the site that its barrier counts from, by transition-state theory with no tunnelling or recrossing. Every method takes r²SCAN+rVV10's prefactors, which treat the adatom alone, on a held slab, as a quantum harmonic oscillator. The prefactors haven't been checked against measurements, and an error of 0.1 eV in a barrier changes a rate 49-fold at 25 °C and 5.6-fold at 400 °C.", "hopping, in the easiest direction": {"prefactor": "2.5e12, 2.5e12, 2.5e12, 2.5e12 (from vibrations of 2.9, 2.9 and 5.0 THz at the site, and 3.3 and 5.0 THz across the saddle)", "r²SCAN+rVV10": "3.1e5, 7.5e6, 2.9e8, 2.2e9", "PBEsol": "4.8e4, 1.7e6, 9.9e7, 9.5e8", "RPBE": "9.6e4, 3.0e6, 1.5e8, 1.3e9", "fastest_over_slowest": "6.5, 4.4, 2.9, 2.3"}}, "routes_in_r²SCAN+rVV10": {"barrier for hopping, in the easiest direction": "Routes of this height span the whole plane. On the corrected potential one of them has 2 moves, of 1.6 and 1.6 Å, and advances by (-2.7, 0.0) Å."}, "sites_and_saddles_in_r²SCAN+rVV10": {"lowest site": {"place": "an hcp hollow (above an atom of the second layer)", "nearest_neighbours_A": "3 Ir at 2.43", "height_over_the_clean_slab's_outermost_atom_A": 1.83, "most_displaced_atom_of_the_slab": "Ir, by 0.16 Å", "adatom's_Bader_charge_e": -0.04, "adatom's_Hirshfeld_moment_muB": 0.73, "cell's_moment_muB": 1.46, "change_in_the_work_function_eV": -0.59, "atoms_around_the_adatom_A": "Ir 0.00 0.00 0.00; Ir 1.47 0.85 -1.74; Ir -1.47 0.85 -1.74; Ir 0.00 -1.69 -1.74; Ir 0.00 3.14 -1.84; Ir -2.72 -1.57 -1.84; Ir 2.72 -1.57 -1.84; Ir 0.00 0.00 -3.98"}, "saddle of the hop": {"energy_over_the_lowest_site_eV": 0.409, "place": "a bridge", "nearest_neighbours_A": "2 Ir at 2.39", "height_over_the_clean_slab's_outermost_atom_A": 1.89, "most_displaced_atom_of_the_slab": "Ir, by 0.16 Å", "adatom's_Bader_charge_e": -0.02, "adatom's_Hirshfeld_moment_muB": 1.16, "cell's_moment_muB": 2.11, "change_in_the_work_function_eV": -0.6, "adatom's_rough_share_of_the_motion_along_the_path": 0.92, "atoms_around_the_adatom_A": "Ir 0.00 0.00 0.00; Ir 0.73 1.32 -1.85; Ir -0.77 -1.29 -1.85; Ir 1.96 -1.13 -1.80; Ir -2.05 1.18 -1.81; Ir 0.64 -3.52 -1.88; Ir 3.37 1.21 -1.88; Ir -3.44 -1.15 -1.90; Ir -0.72 3.55 -1.90; Ir -0.72 0.42 -4.07"}, "other site 1": {"energy_over_the_lowest_site_eV": 0.112, "place": "an fcc hollow (above no atom of the second layer)", "nearest_neighbours_A": "3 Ir at 2.44", "height_over_the_clean_slab's_outermost_atom_A": 1.9, "most_displaced_atom_of_the_slab": "Ir, by 0.16 Å", "adatom's_Bader_charge_e": -0.04, "adatom's_Hirshfeld_moment_muB": 0.72, "cell's_moment_muB": 1.37, "change_in_the_work_function_eV": -0.61, "atoms_around_the_adatom_A": "Ir 0.00 0.00 0.00; Ir 0.00 1.66 -1.78; Ir -1.44 -0.83 -1.78; Ir 1.44 -0.83 -1.78; Ir 2.73 1.58 -1.91; Ir 0.00 -3.15 -1.91; Ir -2.73 1.58 -1.91"}}, "clean_surface": {"work_function_eV": {"r²SCAN+rVV10": 5.75, "PBEsol": 5.72, "RPBE": 5.44}, "top_layer's_d_band_centre_from_the_Fermi_level_eV": {"r²SCAN+rVV10": {"Ir": -2.33}}}, "free_atom": {"moment_muB": {"r²SCAN+rVV10": 3.0, "PBEsol": 3.0, "RPBE": 3.0}}, "notes_on_the_results": {"doubts": ["For the clean slab, the program warned in r²SCAN+rVV10 that it couldn't rule out a lower magnetic state.", "For the saddle of the hop, the program warned in r²SCAN+rVV10 that it couldn't confirm the electronic state as the lowest."]}, "run_times": ["r²SCAN+rVV10 relaxation of a bulk metal in the DFT code (2 atoms): 12 s on 8 vCPUs (AMD EPYC).", "r²SCAN+rVV10 relaxation of a clean slab (80 atoms): 1,285 s on 16 vCPUs (AMD EPYC).", "search for sites and paths on the learned potential PET-MAD-S v1.6.0 (81 atoms): 148 s on 8 vCPUs (Intel Xeon).", "r²SCAN+rVV10 single points that steer the search in the DFT code, 3 runs (81 atoms): 134 to 368 s each on 16 vCPUs (AMD EPYC, Intel Xeon).", "search for sites and paths on the learned potential PET-OMAD-S v1.0.0, corrected to the DFT points so far, 3 runs (81 atoms): 85 to 123 s each on 8 vCPUs (AMD EPYC, Intel Xeon).", "r²SCAN+rVV10 points that settle a minimum, and its search for lower states, in the DFT code, 2 runs (81 atoms): 894 to 1,791 s each on 16 vCPUs (AMD EPYC, Intel Xeon).", "r²SCAN+rVV10 points that settle a saddle, and its search for lower states, in the DFT code (81 atoms): 2,809 s on 16 vCPUs (AMD EPYC).", "r²SCAN+rVV10 single point of a clean slab, with the search for lower states, in the DFT code (80 atoms): 1,677 s on 16 vCPUs (AMD EPYC).", "r²SCAN+rVV10 states of a free atom in the DFT code (1 atoms): 242 s on 8 vCPUs (AMD EPYC).", "r²SCAN+rVV10 single points for the adatom's vibrations in the DFT code, 2 runs (81 atoms): 715 to 1,147 s each on 16 vCPUs (AMD EPYC, AMD EPYC 9R45).", "PBEsol relaxation of a bulk metal in the DFT code (2 atoms): 8 s on 8 vCPUs (AMD EPYC).", "PBEsol relaxation of a clean slab, 2 runs (80 atoms): 23 to 272 s each on 16 vCPUs (AMD EPYC).", "PBEsol single point of a clean slab, with the search for lower states, in the DFT code (80 atoms): 392 s on 16 vCPUs (Intel Xeon).", "PBEsol states of a free atom in the DFT code (1 atoms): 30 s on 8 vCPUs (AMD EPYC).", "PBEsol points that settle a minimum, and its search for lower states, in the DFT code, 2 runs (81 atoms): 359 to 767 s each on 16 vCPUs (AMD EPYC, Intel Xeon).", "PBEsol points that settle a saddle, and its search for lower states, in the DFT code (81 atoms): 1,352 s on 16 vCPUs (AMD EPYC 9755).", "RPBE relaxation of a bulk metal in the DFT code (2 atoms): 8 s on 8 vCPUs (AMD EPYC).", "RPBE relaxation of a clean slab, 2 runs (80 atoms): 25 to 384 s each on 16 vCPUs (AMD EPYC).", "RPBE single point of a clean slab, with the search for lower states, in the DFT code (80 atoms): 441 s on 16 vCPUs (AMD EPYC).", "RPBE states of a free atom in the DFT code (1 atoms): 49 s on 8 vCPUs (AMD EPYC).", "RPBE points that settle a minimum, and its search for lower states, in the DFT code, 2 runs (81 atoms): 1,469 to 1,701 s each on 16 vCPUs (Intel Xeon).", "RPBE points that settle a saddle, and its search for lower states, in the DFT code (81 atoms): 675 s on 16 vCPUs (AMD EPYC)."]}